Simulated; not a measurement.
{"formula": "Ge7Si9", "space_group": "Pm", "property": "Seebeck coefficient against doping and temperature", "of": {"carriers": "holes"}, "method": {"name": "Boltzmann equation at a constant relaxation time, on r²SCAN's bands with spin–orbit coupling", "program": "The DFT code and BoltzTraP2 26.3.1", "known_error": "In our tests on 18 doped crystals with gaps under 1 eV in r²SCAN, it missed 76 measured coefficients by 24 μV/K in the median, and nine in ten by under 100. Our checks add no k-points between the lines that a note describes, so a value can occasionally be off by several times what they show, above all where many bands cross near an edge, as in a supercell."}, "notes": ["Each mass is that of one parabolic band with as many holes and the same conductivity or Seebeck coefficient. Those are of the holes alone, and count the undoped crystal's own among them.", "The values without an axis are for grains of all orientations side by side. In so low a symmetry the axes are the conductivity's principal ones, which are found anew at each doping and temperature.", "While one sign of carrier conducts, the coefficient depends on how the relaxation time changes with energy, and not on its length. The second set of values has scattering in proportion to the density of states, which in doped crystals missed measurements by more, nearly always falling short, and sometimes had the wrong sign.", "Doping only moves the Fermi level in the static crystal's bands, which is crude at 10²¹ per cm³. Phonon drag and polarons are left out, and whether the crystal can be so doped or so heated isn't calculated."], "caution": "Some of these results are doubtful; see the notes after them.", "values": {"net_doping_per_cm3": [1e+18, 1e+19, 1e+20, 1e+21], "seebeck_coefficient_microvolt_per_K": {"300 K": [418, 236, 99, 29], "600 K": [528, 348, 176, 57], "900 K": [146, 386, 228, 81]}, "seebeck_coefficient_with_scattering_by_density_of_states_microvolt_per_K": {"300 K": [309, 143, 50, 17], "600 K": [435, 253, 105, 32], "900 K": [208, 307, 152, 45]}, "seebeck_coefficient_by_axis_microvolt_per_K": {"best conducting": {"300 K": [399, 219, 86, 30], "600 K": [514, 331, 164, 58], "900 K": [187, 379, 221, 83]}, "second": {"300 K": [426, 243, 103, 22], "600 K": [532, 354, 178, 48], "900 K": [132, 384, 226, 72]}, "third": {"300 K": [460, 273, 117, 37], "600 K": [553, 375, 190, 66], "900 K": [104, 398, 241, 87]}}, "conductivity_over_relaxation_time_1e18_per_ohm_m_s": {"300 K": [0.093, 0.9, 8.2, 68], "600 K": [0.085, 0.83, 7.9, 68], "900 K": [0.26, 0.82, 7.6, 66]}, "conductivity_over_relaxation_time_by_axis_1e18_per_ohm_m_s": {"best conducting": {"300 K": [0.15, 1.4, 11, 82], "600 K": [0.12, 1.1, 9.8, 80], "900 K": [0.31, 1.0, 9.3, 78]}, "second": {"300 K": [0.084, 0.83, 8.0, 63], "600 K": [0.082, 0.8, 7.8, 62], "900 K": [0.26, 0.8, 7.5, 60]}, "third": {"300 K": [0.047, 0.49, 6.0, 60], "600 K": [0.058, 0.57, 6.1, 60], "900 K": [0.21, 0.63, 6.1, 59]}}, "undoped_seebeck_coefficient_microvolt_per_K": {"300 K": -14, "600 K": -9, "900 K": 2}, "undoped_seebeck_coefficient_with_scattering_by_density_of_states_microvolt_per_K": {"300 K": 406, "600 K": 153, "900 K": 107}, "undoped_seebeck_coefficient_by_axis_microvolt_per_K": {"best conducting": {"300 K": 280, "600 K": 95, "900 K": 50}, "second": {"300 K": -201, "600 K": -54, "900 K": -13}, "third": {"300 K": -295, "600 K": -106, "900 K": -48}}, "undoped_conductivity_over_relaxation_time_1e18_per_ohm_m_s": {"300 K": 1.2e-05, "600 K": 0.016, "900 K": 0.25}, "undoped_conductivity_over_relaxation_time_by_axis_1e18_per_ohm_m_s": {"best conducting": {"300 K": 1.5e-05, "600 K": 0.019, "900 K": 0.29}, "second": {"300 K": 1.2e-05, "600 K": 0.017, "900 K": 0.25}, "third": {"300 K": 7.4e-06, "600 K": 0.013, "900 K": 0.21}}, "undoped_carriers_of_each_sign_per_cm3": {"300 K": 63000000000000.0, "600 K": 9.8e+16, "900 K": 1.6e+18}, "fermi_level_below_the_valence_band_top_eV": {"300 K": [-0.05, 0.02, 0.13, 0.41], "600 K": [-0.17, -0.05, 0.1, 0.41], "900 K": [-0.26, -0.14, 0.06, 0.4]}, "conductivity_mass_in_electron_masses": {"300 K": [0.3, 0.31, 0.34, 0.41], "600 K": [0.34, 0.34, 0.36, 0.42], "900 K": [0.36, 0.36, 0.37, 0.43]}, "seebeck_mass_in_electron_masses": {"300 K": [0.55, 0.61, 0.77, 0.97], "600 K": [0.73, 0.75, 0.83, 0.97], "900 K": [0.83, 0.83, 0.88, 0.94]}, "highest_power_factor_over_relaxation_time_1e10_W_per_m_K2_s": {"300 K": 8.8, "600 K": 28, "900 K": 51}, "doping_at_that_power_factor_per_cm3": {"300 K": 2e+20, "600 K": 3e+20, "900 K": 4e+20}, "seebeck_coefficient_at_that_power_factor_microvolt_per_K": {"300 K": 68, "600 K": 111, "900 K": 131}, "with_a_coefficient_of_at_least_100_microvolt_per_K": {"highest_power_factor_over_relaxation_time_1e10_W_per_m_K2_s": {"300 K": 8.1}, "doping_at_that_power_factor_per_cm3": {"300 K": 1e+20}, "seebeck_coefficient_at_that_power_factor_microvolt_per_K": {"300 K": 101}}, "gap_of_these_bands_eV": 0.62}, "structure": {"cell": {"a": 11.069, "b": 3.915, "c": 15.656, "beta": 90}, "sites": [["Ge", "1a", 0, 0, 0], ["Ge", "1a", 0.0033, 0, 0.4967], ["Ge", "1a", 0.0076, 0, 0.2487], ["Ge", "1a", 0.1261, 0, 0.6267], ["Ge", "1a", 0.1308, 0, 0.8733], ["Ge", "1a", 0.4998, 0, 0.4986], ["Ge", "1a", 0.6266, 0, 0.6267], ["Ge", "1a", 0.6306, 0, 0.3724], ["Ge", "1b", 0.253, 0.5, 0.1226], ["Ge", "1b", 0.2568, 0.5, 0.6262], ["Ge", "1b", 0.3813, 0.5, 0.2502], ["Ge", "1b", 0.3837, 0.5, 0.9964], ["Ge", "1b", 0.7574, 0.5, 0.625], ["Ge", "1b", 0.8768, 0.5, 0.2483], ["Si", "1a", 0.1286, 0, 0.1228], ["Si", "1a", 0.1329, 0, 0.3737], ["Si", "1a", 0.5038, 0, 0.7532], ["Si", "1a", 0.5066, 0, 0.2467], ["Si", "1a", 0.5094, 0, 0.9981], ["Si", "1a", 0.6292, 0, 0.123], ["Si", "1a", 0.6314, 0, 0.8745], ["Si", "1a", 1.0005, 0, 0.7511], ["Si", "1b", 0.2536, 0.5, 0.3751], ["Si", "1b", 0.2565, 0.5, 0.8725], ["Si", "1b", 0.3753, 0.5, 0.4983], ["Si", "1b", 0.3824, 0.5, 0.7516], ["Si", "1b", 0.751, 0.5, 0.1225], ["Si", "1b", 0.7534, 0.5, 0.874], ["Si", "1b", 0.7551, 0.5, 0.3749], ["Si", "1b", 0.8739, 0.5, 0.9989], ["Si", "1b", 0.8781, 0.5, 0.4972], ["Si", "1b", 0.8799, 0.5, 0.7521]], "relaxed_in": "r²SCAN", "starting_structure": "a calculated one from the Open Quantum Materials Database"}, "ground_state": {"method": "r²SCAN", "program": "dft", "energy_above_hull_meV_per_atom": 9, "magnetic_order": "none"}, "notes_on_the_results": {"notes": ["The undoped crystal's own electrons and holes change the coefficient by 10 μV/K or more up to 10¹⁸ per cm³ at 600 K and up to 10¹⁹ at 900 K, and the second set's often at heavier doping and lower temperature too. Those values hang on the gap, and on giving electrons and holes the same relaxation time. r²SCAN usually makes a gap too narrow. HSE06 gives these bands a gap of 0.95 eV.", "The bands have a gap of 0.62 eV, against a gap of 0.66 eV without spin–orbit coupling.", "The sums count the calculated bands' states within 1.2 eV of the band edges, with BoltzTraP2's limit on the Fermi function's argument (fd._FD_XMAX) set to 60. For the second set, our script finds the mean squared velocity at each energy in bins of 0.005 meV, on up to eight randomly shifted k-meshes.", "BoltzTraP2 interpolated the bands from 1,294 k-points that symmetry leaves distinct, and misses further points near the edges by about 2 meV. The crystal's lattice planes lie up to 15.7 Å apart, so each k-point near a band edge was put on a line of 16 across the zone, at right angles to those planes. As a check, the sums were repeated with lines of half as many, and with a Fourier series that is smoother from one line to the next, each time with other random shifts. That changes the given tables of Seebeck coefficients and conductivities by 5% or less, with a coefficient's size taken as at least 86 μV/K and at most 500.", "The undoped values hang on the gap, and the coefficient above all on the assumption that electrons and holes have the same relaxation time. At 300 and 600 K the two sets disagree even in its sign, so the bands alone don't settle it. At 300 and 600 K they hold only for a perfect crystal, since a real one's defects can outnumber so few carriers.", "The highest power factor is sought among the dopings of 10¹⁷ to 10²¹ per cm³ that give the coefficient the carriers' own sign, and leave the Fermi level within 0.5 eV of the gap. At 300 K its coefficient is under 100 μV/K in size, so the carriers' own conduction of heat would leave a poor thermoelectric.", "The remaining notes are on the crystal's structure and ground state.", "At its size, the gap in r²SCAN is typically 20 to 40% too narrow, by our tests, and can be under half the real one."]}, "run_times": {"this_property": ["r²SCAN+SOC single point with band energies, 5 runs (32 atoms, 36 k-points): from 73 s (bands at 21 k-points) to 4.0 min (bands at 131 k-points) on 16 vCPUs, summing to 14 min.", "r²SCAN+SOC single point with band energies, 7 runs (32 atoms, 36 k-points): from 6.5 min (bands at 129 k-points) to 11 min (bands at 128 k-points) on 16 vCPUs (Intel Xeon), summing to 56 min.", "BoltzTraP2, band interpolation and Boltzmann transport, 3 runs (32 atoms, 46 bands): from 62 s (1,294 irreducible k-points) to 78 s (730 irreducible k-points) on 4 vCPUs (AMD EPYC), summing to 3.6 min.", "Together these used 19 vCPU-hours."]}}